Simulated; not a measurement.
{"formula": "Ag3ReCl7", "space_group": "Cm", "property": "band gap", "method": {"name": "HSE06, without phonons or spin–orbit coupling", "program": "dft", "known_error": "In our one test on a magnet of a 4d or 5d metal HSE06's gap was about 2 eV wider than the measured one, and in 44 magnetic insulators of 3d metals it missed by 0.7 eV on average."}, "notes": ["Whether the gap is direct is judged in the zone of the magnetic cell, which is twice as large as the crystal's primitive cell and folds its bands.", "Excitations within a partly filled d shell can absorb light far below this gap.", "Spin–orbit coupling, which is left out, may change this gap.", "The remaining notes are on the crystal's structure and ground state.", "The magnetic orders were compared without spin–orbit coupling, which is strong on Re, and can change which is lowest.", "r²SCAN+rVV10 can choose the wrong magnetic order, or give one to a crystal that really has none."], "caution": "The crystal's structure or ground state is in some doubt; see the notes after the results.", "values": {"band_gap_eV": 2.64, "gap_type": "indirect", "least_direct_gap_eV": 2.78, "band_gap_with_spin_orbit_eV": null}, "structure": {"cell": {"a": 11.182, "b": 7.059, "c": 7.835, "beta": 121.66}, "sites": [["Ag", "2a", 0, 0, 0], ["Ag", "4b", -0.0482, 0.205, 0.4196], ["Re", "2a", 0.6024, 0, -0.1057], ["Cl", "2a", 0.1203, 0, 0.3684], ["Cl", "2a", 0.5772, 0, 0.167], ["Cl", "2a", 0.6293, 0, 0.6119], ["Cl", "4b", -0.0748, 0.2623, 0.7262], ["Cl", "4b", 0.2712, 0.2572, 0.038]], "relaxed_in": "r²SCAN+rVV10", "starting_structure": "a calculated one from the Alexandria database"}, "ground_state": {"method": "r²SCAN+rVV10", "program": "dft", "energy_above_hull_meV_per_atom": 55, "band_gap_eV": 1.58, "band_gap_with_spin_orbit_eV": 1.42, "magnetic_order": "antiferromagnetic"}, "notes_on_the_results": {"notes": ["HSE06 with spin–orbit coupling isn't set up here for magnets. The change that the coupling makes in r²SCAN+rVV10 would leave a gap of 2.48 eV, but what it does to this partly filled shell there needn't hold in HSE06.", "The remaining notes are on the crystal's structure and ground state.", "The crystal's relaxation moved far from the starting structure."]}, "run_times": {"this_property": ["HSE06 single point with band energies (22 atoms, 18 k-points, bands at 9 k-points, spin-polarised): 93 s on 32 vCPUs (Intel Xeon)."]}}